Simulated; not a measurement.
{"formula": "VHTeSe", "space_group": "R3m", "property": "effective masses", "method": {"name": "r²SCAN+rVV10 without spin–orbit coupling or phonons, as the bare bands' conductivity masses, averaged over each edge's carriers at 300 K", "program": "The DFT code and BoltzTraP2 26.3.1", "known_error": "In our tests against HSE06 with spin–orbit coupling, r²SCAN's mean masses were 8% off for the electrons of 12 semiconductors and 13% off for the holes of nine, which were mostly too light."}, "notes": ["A carrier's mass is the harmonic mean over directions.", "The distance to the next band is the least at one k-point, among the states within 0.1 eV of the edge.", "Spin–orbit coupling on its heavy atoms can change the masses markedly.", "Coordinates of k are in the reciprocal axes of the conventional cell.", "The remaining notes are on the crystal's structure and ground state.", "Without spin–orbit coupling, a narrow gap in r²SCAN+rVV10 of a compound of Sb, Te, Hg or Tl can be too wide as well as too narrow."], "values": {"electron_mass_mₑ": 0.83, "electron_masses_by_direction_mₑ": {"in the ab plane": 0.77, "along c": 1.0}, "electron_density_of_states_mass_mₑ": 2.7, "effective_density_of_conduction_states_at_300_K_per_cm3": 1.1e+20, "conduction_bottom_at": "near k = (0.2, 0.2, 0)", "distance_to_the_next_conduction_band_eV": 0.57, "hole_mass_mₑ": 1.4, "hole_masses_by_direction_mₑ": {"in the ab plane": 1.6, "along c": 1.0}, "hole_density_of_states_mass_mₑ": 3.0, "effective_density_of_valence_states_at_300_K_per_cm3": 1.3e+20, "valence_top_at": "near k = (0.06, 0, 1.5)", "distance_to_the_next_valence_band_eV": 0.2}, "structure": {"cell": {"a": 3.349, "c": 20.853}, "sites": [["V", "3a", 0, 0, 0], ["H", "3a", 0, 0, 0.3373], ["Te", "3a", 0, 0, 0.7584], ["Se", "3a", 0, 0, 0.589]], "relaxed_in": "r²SCAN+rVV10", "starting_structure": "a calculated one from the Alexandria database"}, "ground_state": {"method": "r²SCAN+rVV10", "program": "dft", "energy_above_hull_meV_per_atom": 113, "magnetic_order": "none"}, "run_times": {"this_property": ["r²SCAN+rVV10 single point with band energies, 7 runs (4 atoms, 432 k-points): from 4 s (bands at 18 k-points) to 25 s (bands at 320 k-points) on 4 vCPUs, summing to 94 s.", "BoltzTraP2, band interpolation and Boltzmann transport (4 atoms, 5 bands, 612 irreducible k-points): 37 s on 4 vCPUs (AMD EPYC).", "Together these used 8.7 vCPU-minutes."]}}